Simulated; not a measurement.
{"formula": "V3Fe", "space_group": "P4/mmm", "property": "optical response and colour of a metal", "method": {"name": "r²SCAN", "program": "dft", "known_error": "In our tests on 21 metals, its reflectance near 633 nm missed the measured one by 4 percentage points in the median, but by 19 to 28 in copper, TiN and AuAl₂, and in an earlier test by 38 in VN."}, "notes": ["The spectrum is that of independent particles, without local fields or spin–orbit coupling. The free electrons' damping isn't calculated, but taken as 0.1 eV. The transitions between bands are smeared by 0.1 eV, and their lifetimes, which would smooth peaks and dips, are left out.", "A reflectance is a flat surface's at normal incidence, and the colour is that of its mirror reflection in daylight. They and ε are means over polarisations. The film is free-standing and has that mean ε, and the sunlight is AM1.5G. The sphere is far smaller than the wavelength, and a value for a range is a mean over photon energy. The dip is the lowest clear local minimum from 390 to 750 nm, and its place is only rough.", "These are the figures of the magnetic order that is given, and can change much with that order. The plasma energy and colour can be far off if the moments are false.", "The lowest plasmon is taken as the first energy at which ε₁ rises through zero with an ε₂ under 2, or under 5 if that zero is sharp. The strongest peak of energy loss can lie far higher. Over 8 eV ε₁ often grazes zero, so the plasmon can be many eV wide, and another zero could have counted. Its energy hasn't been tested against measurement.", "The remaining notes are on the crystal's structure and ground state.", "r²SCAN can give a metal moments that are too large, or that the real one lacks, and can choose the wrong order."], "structure": {"cell": {"a": 2.941, "c": 5.892}, "sites": [["V", "1a", 0, 0, 0], ["V", "2h", 0.5, 0.5, 0.2543], ["Fe", "1b", 0, 0, 0.5]], "relaxed_in": "r²SCAN", "starting_structure": "a guess, made by putting other elements into another crystal's structure, and relaxing or resizing it with learned potentials"}, "values": {"unscreened_plasma_energy_of_free_electrons_eV": 5.52, "least_unscreened_plasma_energy_over_polarisations_eV": 5.01, "polarisation_of_plasmon_and_onset": "across c", "lowest_plasmon_eV": 10.99, "interband_onset_eV": null, "reflectance_percent": {"450 nm": 55, "550 nm": 55, "633 nm": 59, "650 nm": 60}, "permittivity_at_633_nm": {"ε1": -1.4, "ε2": 26}, "dip_in_reflectance": {"wavelength_nm": 510, "reflectance_percent": 53}, "interband_ε2": {"0.5 eV": 54, "0.75 eV": 53, "1 eV": 42, "1.25 eV": 37, "1.5 eV": 35, "2 eV": 25, "3 eV": 24, "5 eV": 9.2}, "plasmonic_quality_−ε1/ε2_at_633_nm": 0.05, "colour_CIELAB": {"L*": 79, "a*": 3, "b*": 1, "C*": 3}, "sunlight_absorbed_by_an_opaque_piece_percent": 38, "daylight_through_a_10_nm_film_percent": 19, "width_of_hyperbolic_range_eV": 0.0, "absorption_of_a_small_sphere_in_water_um2_per_um3": {"400 to 700 nm": 10, "700 to 1350 nm": 4.0}, "mean_interband_ε2_from_800_to_2500_nm": 44}, "ground_state": {"method": "r²SCAN", "program": "dft", "energy_above_hull_meV_per_atom": 0, "magnetic_order": "ferrimagnetic"}, "notes_on_the_results": {"notes": ["The free electrons' plasma energy is 5.52 eV (5.8 across c and 5.0 along c). The plasmon is given for light polarised across c, where the crystal conducts best. That polarisation's ε₁ first rises through zero at 2.26 eV, but with an ε₂ of 21 that is too damped to count as a plasmon. The lowest zero that is sharp, or has little loss, is the plasmon at 10.99 eV.", "For light polarised across c, the ε₂ of the transitions between bands is already over 1 at 0.3 eV, the lowest energy that is looked at, so no onset is given. A clear window, in which it stays under 1 just above the plasmon, is looked for only where the plasmon lies under 5 eV.", "At 633 nm, by axis, ε is −3.8 + 26i across c and 3.3 + 26i along c. Depending on the polarisation, it reflects 60% across c and 56% along c, a contrast of 5 points by the unrounded values.", "The absorption of a small sphere of it in water has no strong, clear peak between 0.5 and 5 eV, but rises to 39 μm² per μm³ by 5 eV. The sphere's plasmon needs ε₁ near −3.5 and a small ε₂.", "From 1.69 eV to 2.26 eV, ε₁ is negative for one polarisation and positive for another, and that is the widest of several such stretches. But to count as hyperbolic it has to be larger in size than ε₂ in both, and no such range is 0.05 eV wide. Within that stretch it comes nearest at 1.99 eV, where ε is −3.5 + 25i across c and 3.5 + 26i along c."]}, "run_times": {"this_property": ["r²SCAN single point with independent-particle optics (4 atoms, 4,046 k-points, 2,023-point k-mesh for the optics, 67 bands, k·p interpolation between the k-points, spin-polarised): 2.5 min on 4 vCPUs (Intel Xeon)."]}}